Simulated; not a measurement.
{"formula": "Li8N2Se", "space_group": "I4_1md", "property": "infrared spectrum", "method": {"name": "r²SCAN, from the harmonic vibrations at Γ and the Born charges", "program": "dft", "known_error": "In our tests of r²SCAN on 200 measured infrared and Raman lines of 41 crystals, half of the frequencies were within 1.6% and nine in ten within 7%, soft ones worst, but no intensity was compared with a measurement."}, "notes": ["By symmetry, the optical modes are 10B1 + 5B2, seen in Raman spectra alone; 9A1 + 17E, seen in both Raman and infrared spectra; and 5A2, seen in neither.", "Only a few kinds of bond are examined in naming a mode's motion, so it may also stretch others.", "The lines are at their harmonic, transverse frequencies. Stability away from Γ wasn't calculated. Intensities are areas, averaged over directions and for a mole of the formula as it's written. A relative one has the largest as 100, and is null where symmetry forbids the line. Brackets give the direction of the field that is absorbed. Only the main shares of the kinetic energy are given.", "The remaining notes are on the crystal's structure and ground state.", "The gap in r²SCAN is typically 20 to 30% too narrow, by our tests."], "values": {"infrared_active_lines": 26, "strongest_line_cm-1": 455, "its_intensity_km_per_mol": 1973, "total_intensity_km_per_mol": 6053, "highest_polar_longitudinal_frequency_cm-1": 713, "lines": [{"frequency_cm-1": 86, "symmetry": "E (⊥ c)", "relative_intensity": 6, "raman_active": true, "kinetic_energy": "Se 72%, Li 23%"}, {"frequency_cm-1": 105, "symmetry": "E (⊥ c)", "relative_intensity": 10, "raman_active": true, "kinetic_energy": "Li 56%, Se 41%"}, {"frequency_cm-1": 113, "symmetry": "E (⊥ c)", "relative_intensity": 8, "raman_active": true, "kinetic_energy": "Li 65%, Se 28%"}, {"frequency_cm-1": 120, "symmetry": "B1", "relative_intensity": null, "raman_active": true, "kinetic_energy": "Se 99%"}, {"frequency_cm-1": 121, "symmetry": "A1 (∥ c)", "relative_intensity": 14, "raman_active": true, "kinetic_energy": "Se 46%, Li 45%"}, {"frequency_cm-1": 184, "symmetry": "B2", "relative_intensity": null, "raman_active": true, "kinetic_energy": "Li 86%"}, {"frequency_cm-1": 189, "symmetry": "B1", "relative_intensity": null, "raman_active": true, "kinetic_energy": "Li 97%"}, {"frequency_cm-1": 191, "symmetry": "E (⊥ c)", "relative_intensity": 3, "raman_active": true, "kinetic_energy": "Li 92%"}, {"frequency_cm-1": 211, "symmetry": "A2", "relative_intensity": null, "raman_active": false, "kinetic_energy": "Li 97%"}, {"frequency_cm-1": 222, "symmetry": "E (⊥ c)", "relative_intensity": 2, "raman_active": true, "kinetic_energy": "Li 78%, N 20%"}, {"frequency_cm-1": 249, "symmetry": "A1 (∥ c)", "relative_intensity": 8, "raman_active": true, "kinetic_energy": "Li 81%"}, {"frequency_cm-1": 255, "symmetry": "B2", "relative_intensity": null, "raman_active": true, "kinetic_energy": "Li 68%, N 32%"}, {"frequency_cm-1": 259, "symmetry": "A2", "relative_intensity": null, "raman_active": false, "kinetic_energy": "Li 94%"}, {"frequency_cm-1": 270, "symmetry": "E (⊥ c)", "relative_intensity": 3, "raman_active": true, "kinetic_energy": "Li 95%"}, {"frequency_cm-1": 300, "symmetry": "B1", "relative_intensity": null, "raman_active": true, "kinetic_energy": "Li 88%"}, {"frequency_cm-1": 307, "symmetry": "A1 (∥ c)", "relative_intensity": 0, "raman_active": true, "kinetic_energy": "Li 98%"}, {"frequency_cm-1": 309, "symmetry": "E (⊥ c)", "relative_intensity": 1, "raman_active": true, "kinetic_energy": "Li 63%, N 37%"}, {"frequency_cm-1": 324, "symmetry": "A2", "relative_intensity": null, "raman_active": false, "kinetic_energy": "Li 97%", "motion": "stretches Li–N"}, {"frequency_cm-1": 350, "symmetry": "E (⊥ c)", "relative_intensity": 6, "raman_active": true, "kinetic_energy": "Li 54%, N 46%"}, {"frequency_cm-1": 356, "symmetry": "A1 (∥ c)", "relative_intensity": 27, "raman_active": true, "kinetic_energy": "Li 78%, N 22%", "motion": "stretches Li–N"}, {"frequency_cm-1": 372, "symmetry": "B1", "relative_intensity": null, "raman_active": true, "kinetic_energy": "Li 54%, N 46%", "motion": "stretches Li–N"}, {"frequency_cm-1": 380, "symmetry": "E (⊥ c)", "relative_intensity": 31, "raman_active": true, "kinetic_energy": "Li 85%", "motion": "stretches Li–N"}, {"frequency_cm-1": 388, "symmetry": "B2", "relative_intensity": null, "raman_active": true, "kinetic_energy": "N 53%, Li 47%", "motion": "stretches Li–N"}, {"frequency_cm-1": 394, "symmetry": "E (⊥ c)", "relative_intensity": 0, "raman_active": true, "kinetic_energy": "Li 92%"}, {"frequency_cm-1": 403, "symmetry": "A1 (∥ c)", "relative_intensity": 29, "raman_active": true, "kinetic_energy": "Li 58%, N 42%"}, {"frequency_cm-1": 416, "symmetry": "E (⊥ c)", "relative_intensity": 2, "raman_active": true, "kinetic_energy": "Li 72%, N 28%"}, {"frequency_cm-1": 420, "symmetry": "A1 (∥ c)", "relative_intensity": 22, "raman_active": true, "kinetic_energy": "Li 80%, N 20%", "motion": "stretches Li–N"}, {"frequency_cm-1": 430, "symmetry": "A2", "relative_intensity": null, "raman_active": false, "kinetic_energy": "N 88%", "motion": "stretches Li–N"}, {"frequency_cm-1": 443, "symmetry": "B1", "relative_intensity": null, "raman_active": true, "kinetic_energy": "Li 83%, N 17%", "motion": "stretches Li–N"}, {"frequency_cm-1": 455, "symmetry": "E (⊥ c)", "relative_intensity": 100, "raman_active": true, "kinetic_energy": "Li 60%, N 40%", "motion": "stretches Li–N"}, {"frequency_cm-1": 463, "symmetry": "E (⊥ c)", "relative_intensity": 0, "raman_active": true, "kinetic_energy": "Li 95%"}, {"frequency_cm-1": 465, "symmetry": "B2", "relative_intensity": null, "raman_active": true, "kinetic_energy": "Li 100%"}, {"frequency_cm-1": 473, "symmetry": "B1", "relative_intensity": null, "raman_active": true, "kinetic_energy": "Li 81%, N 19%"}, {"frequency_cm-1": 509, "symmetry": "B1", "relative_intensity": null, "raman_active": true, "kinetic_energy": "Li 87%"}, {"frequency_cm-1": 510, "symmetry": "E (⊥ c)", "relative_intensity": 4, "raman_active": true, "kinetic_energy": "Li 62%, N 38%"}, {"frequency_cm-1": 550, "symmetry": "A1 (∥ c)", "relative_intensity": 5, "raman_active": true, "kinetic_energy": "N 67%, Li 32%"}, {"frequency_cm-1": 552, "symmetry": "B1", "relative_intensity": null, "raman_active": true, "kinetic_energy": "Li 85%, N 15%"}, {"frequency_cm-1": 563, "symmetry": "E (⊥ c)", "relative_intensity": 4, "raman_active": true, "kinetic_energy": "Li 95%", "motion": "stretches Li–N"}, {"frequency_cm-1": 564, "symmetry": "A2", "relative_intensity": null, "raman_active": false, "kinetic_energy": "Li 100%"}, {"frequency_cm-1": 584, "symmetry": "B2", "relative_intensity": null, "raman_active": true, "kinetic_energy": "Li 100%", "motion": "stretches Li–N"}, {"frequency_cm-1": 592, "symmetry": "B1", "relative_intensity": null, "raman_active": true, "kinetic_energy": "N 76%, Li 24%"}, {"frequency_cm-1": 596, "symmetry": "A1 (∥ c)", "relative_intensity": 0, "raman_active": true, "kinetic_energy": "Li 96%"}, {"frequency_cm-1": 639, "symmetry": "E (⊥ c)", "relative_intensity": 7, "raman_active": true, "kinetic_energy": "Li 93%", "motion": "stretches Li–N"}, {"frequency_cm-1": 657, "symmetry": "A1 (∥ c)", "relative_intensity": 0, "raman_active": true, "kinetic_energy": "Li 97%", "motion": "stretches Li–N"}, {"frequency_cm-1": 670, "symmetry": "B1", "relative_intensity": null, "raman_active": true, "kinetic_energy": "Li 99%", "motion": "stretches Li–N"}, {"frequency_cm-1": 698, "symmetry": "E (⊥ c)", "relative_intensity": 13, "raman_active": true, "kinetic_energy": "Li 86%", "motion": "stretches Li–N"}]}, "structure": {"cell": {"a": 7.02, "c": 9.897}, "sites": [["Li", "4a", 0, 0, 0], ["Li", "4a", 0, 0, 0.4229], ["Li", "8b", 0, 0.1533, 0.1935], ["Li", "16c", 0.1881, 0.2353, 0.5584], ["N", "8b", 0, 0.2685, 0.3841], ["Se", "4a", 0, 0, 0.7349]], "relaxed_in": "r²SCAN", "starting_structure": "a calculated one from the Materials Project"}, "ground_state": {"method": "r²SCAN", "program": "dft", "energy_above_hull_meV_per_atom": 0, "magnetic_order": "none"}, "notes_on_the_results": {"notes": ["The Born charges, as means over directions and each element's atoms, are 0.94 for Li, −2.58 for N and −2.37 for Se. A line's dipole needn't follow from the mean Born charges, since their principal values run from 0.74 to 1.35 for Li."]}, "run_times": {"this_property": ["r²SCAN DFPT Γ-point phonons, permittivity and Born charges with their ground state (22 atoms, 75 k-points, further k-points of its own for the field's response): 41 s on 16 vCPUs (AMD EPYC)."]}}